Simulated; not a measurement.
{"material": "amorphous Si₄₁C₂₅B₂₃H₁₁ at 2.275 g/cm³", "nominal_atomic_percent": {"B": 23.0, "C": 25.0, "H": 11.0, "Si": 41.0}, "how_its_cells_were_made": "Learned potentials (NEPs) cooled 6 melts of about 108 atoms (starting temperature 2900 to 3400 K) at 6.2 to 30 K/ps, at the stated density. Of several coolings of each, the amorphous one of lowest energy was annealed by the learned potential PET-MAD. The amorphous ones were 2 from NEP89 and 4 from the NEP fitted to PBEsol. VASP, in r²SCAN+rVV10 without spin, then relaxed each glass's atoms at 0 K. Springs hindered gas molecules from forming while it was hot. The density is an input. So fast a quench leaves far more dangling bonds than a real film has, and the composition may really crystallise or unmix.", "cell": "Number 5 of 6. One cell's values scatter about the glass's.", "atoms_in_the_cell": {"B": 24, "C": 26, "H": 12, "Si": 43}, "structure": {"method": "A learned potential's quench, last relaxed in r²SCAN+rVV10 by our DFT code.", "cubic_cell_side_angstrom": 10.935, "positions_angstrom": {"B": [[1.03, 2.28, 8.16], [5.65, 0.91, 2.04], [5.52, 2.75, 4.05], [7.83, 7.52, 3.93], [1.21, 10.28, 9.6], [3.04, 5.93, 9.66], [6.34, 1.79, 9.82], [0.6, 6.63, 5.62], [6.49, 1.95, 7.66], [9.44, 6.37, 0.54], [5.23, 4.45, 9.77], [7.31, 8.74, 1.56], [6.19, 9.58, 10.26], [8.1, 6.4, 2.57], [4.75, 0.61, 0.52], [7.96, 4.26, 10.71], [1.79, 10.08, 1.37], [2.2, 0.19, 8.51], [1.66, 4.72, 0.48], [5.41, 10.36, 2.89], [6.56, 3.46, 10.15], [9.85, 7.76, 2.11], [0.08, 7.35, 3.28], [7.33, 5.65, 7.37]], "C": [[5.77, 6.44, 7.31], [1.31, 0.0, 0.15], [5.34, 1.43, 8.65], [7.44, 9.62, 0.27], [8.95, 8.41, 8.8], [6.13, 9.22, 8.71], [4.69, 10.18, 10.63], [10.12, 7.77, 0.54], [8.26, 5.27, 6.04], [0.98, 8.71, 9.26], [10.63, 7.71, 6.3], [3.22, 10.11, 7.81], [1.09, 3.25, 0.37], [2.12, 8.55, 1.09], [9.01, 3.5, 0.65], [2.3, 1.76, 8.81], [10.77, 6.16, 4.35], [2.07, 10.75, 2.82], [8.24, 5.86, 10.6], [3.75, 7.41, 9.62], [3.94, 4.65, 9.01], [3.92, 1.99, 0.22], [1.56, 5.87, 10.31], [8.34, 7.99, 2.43], [5.5, 2.35, 2.65], [5.72, 4.52, 0.27]], "H": [[5.43, 5.57, 3.72], [9.11, 1.74, 2.71], [2.41, 7.51, 7.27], [2.99, 0.41, 2.73], [9.27, 10.56, 3.04], [7.57, 4.99, 5.22], [8.72, 3.63, 8.36], [0.83, 2.91, 1.4], [1.29, 0.54, 3.07], [6.55, 0.1, 2.54], [7.06, 5.97, 2.0], [3.18, 6.36, 2.51]], "Si": [[5.84, 7.0, 3.89], [2.63, 8.41, 8.44], [3.83, 8.57, 0.29], [5.69, 10.49, 4.91], [7.21, 3.82, 8.27], [9.2, 6.69, 5.21], [6.48, 6.27, 0.13], [8.26, 0.82, 7.75], [2.16, 3.96, 4.18], [0.95, 7.66, 10.84], [10.7, 4.37, 3.88], [3.83, 9.64, 6.06], [5.14, 7.65, 6.0], [10.41, 3.41, 10.31], [2.2, 5.48, 6.01], [1.98, 7.72, 2.76], [4.29, 5.08, 7.17], [9.57, 3.82, 5.87], [9.56, 4.88, 1.87], [2.3, 9.5, 4.28], [5.33, 8.44, 2.15], [6.43, 1.69, 5.64], [7.6, 9.11, 5.3], [7.75, 9.4, 7.76], [4.25, 3.6, 5.24], [10.24, 1.45, 8.88], [2.09, 1.73, 10.77], [8.81, 1.58, 5.62], [2.85, 4.82, 2.12], [7.08, 0.62, 0.4], [0.1, 5.35, 9.06], [4.78, 10.55, 8.76], [9.16, 9.13, 10.55], [10.6, 8.04, 8.11], [9.35, 10.51, 4.53], [0.65, 4.04, 7.18], [8.94, 1.73, 1.23], [10.36, 0.22, 10.91], [5.51, 7.39, 8.97], [3.95, 2.53, 9.21], [0.12, 8.95, 4.87], [8.56, 6.51, 8.86], [4.65, 3.39, 1.35]]}}, "density": {"method": "It's an input.", "g_per_cm3": 2.28}, "pressure": {"method": "The static pressure at that density, in r²SCAN+rVV10 by our DFT code.", "known_error": "It was within 1.5 GPa of VASP's in 19 films. It depends on the quench, and isn't a prediction of a deposited film's stress.", "gpa": -3.4}, "thermal_conductivity": {"method": "Calculated by the harmonic theory of Allen and Feldman, in r²SCAN+rVV10 without spin, by our plane-wave PAW DFT code. That relaxed the cell's atoms again at its volume, to 0.003 eV/Å, and found its force constants by perturbation theory, at 500 eV and the k-point (¼, ¼, ¼). They were interpolated to 4×4×4 wavevectors. The long-ranged forces of the Born charges are left out in this cell, where the filled and empty levels at that k-point, which may be a defect's, lie within 0.5 eV, and the levels there are smeared by 0.05 eV. A mode's diffusivity sums its couplings to the others by the heat flux, and we gave that sum's delta function a Gaussian's standard deviation of 1.6 meV, which is four spacings of the lower half of the modes. The modes have Bose–Einstein statistics, and the structure is frozen at every temperature. Anharmonicity, the long free paths of sound waves, any electrons' heat and a film's interfaces are left out.", "known_error": "It failed its check, and can read far too low. For 17 films of silicon nitride, silicon and carbon at room temperature, it gave a median 0.7 of the measured value, and 0.4 to 1.0 for eight in ten. It told them apart no better than one constant does. Hydrogenated silicon came out at a third of the measured value, and a bulk diamond-like carbon at under a tenth. Three carbon films read 0.8 to 1.5 at room temperature, and 0.4 to 0.9 at 100 K.", "cautions": ["Some of these results are doubtful; see the notes after them."], "at_300_k_w_per_m_k": 0.817, "along_x_y_and_z_at_300_k_w_per_m_k": [0.808, 0.846, 0.799], "by_temperature_w_per_m_k": {"100 K": 0.38, "150 K": 0.56, "200 K": 0.681, "250 K": 0.762, "300 K": 0.817, "400 K": 0.885, "500 K": 0.921, "600 K": 0.943}, "notes_on_the_results": {"cautions": ["In this cell, halving or doubling the Gaussian changes the value at 100 K by 12%."]}}, "run_times": ["r²SCAN+rVV10 relaxation, perturbation theory and Allen–Feldman sums in our DFT code (105 atoms): 551 s on 16 vCPUs (AMD EPYC)."]}